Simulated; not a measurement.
{"material": "Fd-3m YIr₂(100) on Fm-3m ZrN(100)", "family": "joints between two conductors", "design": {"substrate": "ZrN", "film": "YIr2", "fit": 1}, "method": "One abrupt interface between two stoichiometric slabs in vacuum, at 0 K, with the film strained to the substrate. Each crystal was relaxed beforehand in r²SCAN+rVV10 in VASP. The learned potential PET-MAD ranked its faces and endings, and with D3 chose the arrangement, and but for a ferromagnet set the film's thinning and inner displacements and each slab's far face, which DFT holds as they are. r²SCAN+rVV10 in our DFT code (PAW, 480 eV, dipole correction) relaxed up to 6 Å on each side of the interface, and the same atoms of each slab alone, for up to three pairs of endings. The values are those of the pair with the highest work of separation less what its two cuts cost in the potential.", "check_against_measurements": {"summary": "The works were compared with published values for 30 pairs. The 6 pairs of solid elements, whose values rest on estimated surface energies, were 0.27 J/m² off (root mean square), but the 24 of a metal on a carbide, nitride or boride, mostly measured as liquid drops and then raised by 28% (the median by which the solid metals' calculated surface energies exceed their liquids' measured surface tensions), were 1.3 J/m² too high on average, and their differences hardly beat predicting none (1.15 against 1.26 J/m²). The work functions of 41 faces, nearly all of elements, were 0.31 eV off, and 0.11 eV too low on average. Works between other compounds, and the distance, are unchecked. About a fifth of the library was added after this comparison: most of its magnets, ordered alloys and semimetals, every crystal of over 24 atoms, and those with Pr, Nd or a noble gas.", "properties": {"work of separation": {"bar": "missed, with an error in a change of 1.18 J/m², against a bar of 0.45 and 1.44 for predicting no change", "least_change_taken_as_resolved": "1.45 J/m²"}, "contact potential": {"bar": "missed, with an error in a change of 0.41 eV, against a bar of 0.30 and 0.82 for predicting no change", "least_change_taken_as_resolved": "0.45 eV"}}}, "known_limit": "Where a line on other endings gives only their values, their warnings weren't printed. Such an ending may have a field, charge in its bands, next to no gap or rearranged atoms, as about half of those in a test of junctions did.", "warnings": ["Nothing tests whether the two crystals would react, or whether this interface could be grown. Other faces, endings or oxygen contents can give very different values."], "substrate": {"formula": "ZrN", "space_group": "Fm-3m", "lattice_lengths_A": [4.58, 4.58, 4.58], "face": "(100)", "cells_in_the_ending": 1, "outer_planes_before_relaxing": "ZrN, ZrN at 2.3 Å", "bare_work_function_eV": 2.12}, "film": {"formula": "YIr2", "space_group": "Fd-3m", "lattice_lengths_A": [7.514, 7.514, 7.514], "face": "(100)", "cells_in_the_ending": 1, "outer_planes_before_relaxing": "Ir₂, Y at 0.9 Å, Ir₂ at 1.9 Å, Y at 2.8 Å", "bare_work_function_eV": 4.85}, "fit": "2 cells of YIr₂(100) on 5 of ZrN(100), with [010] along [01-3], in 52.4 Å² and 102 atoms; the film is strained by −3.6% and −3.6% in the plane and +4.4% along its normal", "values": {"work_of_separation_J_per_m2": 2.74, "shortest_distance_across_A": 2.11, "contact_potential_eV": 2.73}, "standard_errors": {}, "definitions": {"work_of_separation_J_per_m2": "The energy to part the interface into two relaxed slabs, with the film still strained.", "shortest_distance_across_A": "The shortest distance between an atom of the substrate and one of the film.", "contact_potential_eV": "The film's work function less the substrate's, on the bare faces that join."}, "search": ["the learned potential PET-MAD, with D3's dispersion, relaxed 30 placings of 3 pairs of endings, and has a work of separation of 2.69 J/m² for this one", "ZrN ends, before relaxing and in one cell of its face, in ZrN, ZrN at 2.3 Å", "YIr₂ ends, before relaxing and in one cell of its face, in Ir₂, Y at 0.9 Å, Ir₂ at 1.9 Å, Y at 2.8 Å"], "other_endings": ["in the same DFT with YIr₂ ending in Ir, Y at 0.9 Å, Ir₂ at 1.9 Å, Y at 2.8 Å, which ranks 0.62 J/m² behind: contact potential +1.87 eV and work of separation 2.43 J/m²", "in the same DFT with YIr₂ ending in Y, Ir₂ at 0.9 Å, Y at 1.9 Å, Ir₂ at 2.8 Å, which ranks 1.11 J/m² behind: contact potential +0.95 eV and work of separation 1.63 J/m²"], "bonding": "shortest distance across 2.11 Å (Ir–N, the film's atom first); contacts within 1.17 times their covalent radii and 0.7 Å of both atoms' shortest: Ir–N 3.8 per nm² at 2.11 Å, Ir–Zr 7.6 per nm² at 2.61–2.81 Å, Y–N 1.9 per nm² at 2.71 Å, Y–Zr 1.9 per nm² at 3.33 Å", "structure": {"cell_A": [[3.239, 6.477, 0.0], [-6.477, 3.239, 0.0], [0.0, 0.0, 40.32]], "symbols": "Zr N Zr N Zr N Zr N Zr N Zr N Zr N Zr N Zr N Zr N Zr N Zr N Zr N Zr N Zr N Zr N Zr N Zr N Zr N Zr N Zr N Zr N Zr N Zr N Zr N Zr N Zr N Zr N Zr N Zr N Y Ir Ir Y Ir Ir Y Ir Ir Y Ir Ir Y Ir Ir Y Ir Ir Y Ir Ir Y Ir Ir Y Ir Ir Y Ir Ir Y Ir Ir Y Ir Ir Y Ir Ir Y Ir Ir", "substrate_atoms": 60, "positions_from_the_learned_potential_A": [[-1.62, 4.86, 7.14], [-3.23, 6.48, 6.93], [-3.24, 3.24, 9.32], [-1.62, 4.86, 9.29], [-1.62, 4.86, 11.6], [-0.0, 3.24, 11.6], [-3.24, 3.24, 13.89], [-1.62, 4.86, 13.89], [-1.62, 4.86, 16.17], [-3.24, 3.23, 16.26], [-3.28, 3.26, 18.55], [-1.62, 4.86, 18.56], [-1.62, 8.1, 7.14], [-6.47, 3.24, 6.93], [-3.24, 6.48, 9.32], [-1.62, 8.1, 9.29], [-1.62, 8.1, 11.6], [-0.0, 6.48, 11.6], [-3.24, 6.48, 13.89], [-1.62, 8.1, 13.89], [-1.62, 8.09, 16.17], [-3.24, 6.48, 16.22], [-3.25, 6.46, 18.56], [-1.63, 8.1, 18.35], [-4.86, 4.86, 7.14], [0.0, 3.24, 6.93], [-3.24, 9.71, 9.32], [-4.86, 4.86, 9.29], [-4.86, 4.86, 11.6], [-3.24, 3.24, 11.6], [0.0, 0.0, 13.89], [-4.86, 4.86, 13.89], [-4.86, 4.86, 16.15], [-6.48, 3.24, 16.28], [-0.0, 0.0, 18.56], [-4.83, 4.82, 18.36], [1.62, 4.86, 7.14], [0.0, 6.48, 6.93], [-0.0, 3.24, 9.32], [1.62, 4.86, 9.29], [1.62, 4.86, 11.6], [-3.24, 6.48, 11.6], [0.0, 3.24, 13.89], [1.62, 4.86, 13.89], [1.62, 4.86, 16.15], [0.0, 3.24, 16.23], [0.01, 3.25, 18.56], [1.59, 4.89, 18.36], [-1.62, 1.62, 7.14], [-3.23, 3.24, 6.93], [-0.0, 6.48, 9.32], [-1.62, 1.62, 9.29], [-1.62, 1.62, 11.6], [-0.0, 0.0, 11.6], [0.0, 6.48, 13.89], [-1.62, 1.62, 13.89], [-1.62, 1.63, 16.17], [0.0, 6.48, 16.25], [0.04, 6.46, 18.55], [-1.6, 1.62, 18.35], [1.62, 3.24, 33.39], [-5.32, 3.63, 32.5], [-2.78, 4.49, 32.49], [-0.81, 2.44, 31.38], [-4.46, 5.26, 30.57], [-3.65, 2.85, 30.57], [-0.01, 0.01, 29.5], [-3.65, 6.89, 28.6], [0.4, 2.85, 28.59], [-4.06, 4.06, 27.6], [-2.84, 8.51, 26.62], [-0.41, 1.22, 26.62], [1.61, 3.25, 25.62], [-5.25, 3.6, 24.64], [-2.83, 4.41, 24.71], [-0.91, 2.48, 23.67], [-4.32, 5.27, 22.79], [-3.57, 2.88, 22.52], [-0.0, 0.01, 21.88], [-3.64, 6.99, 21.06], [0.38, 2.74, 21.08], [-3.24, 1.63, 33.39], [-0.47, 5.25, 32.5], [2.08, 6.11, 32.49], [-2.43, 7.3, 31.38], [0.4, 6.88, 30.57], [1.21, 4.47, 30.57], [-1.63, 4.87, 29.5], [-2.03, 2.03, 28.6], [-1.22, 7.71, 28.59], [0.8, 5.68, 27.6], [-1.22, 3.65, 26.62], [-2.03, 6.08, 26.62], [-3.25, 1.63, 25.65], [-0.43, 5.32, 24.7], [1.99, 6.14, 24.64], [-2.35, 7.25, 23.67], [0.32, 6.85, 22.51], [1.09, 4.45, 22.81], [-1.62, 4.87, 21.25], [-1.91, 1.73, 20.45], [-1.33, 7.99, 20.45]], "relaxed_positions_A": [[-1.62, 4.86, 7.14], [-3.23, 6.48, 6.93], [-3.24, 3.24, 9.32], [-1.62, 4.86, 9.29], [-1.62, 4.86, 11.6], [0.0, 3.24, 11.6], [-3.24, 3.24, 13.89], [-1.62, 4.86, 13.89], [-1.62, 4.86, 16.18], [-3.24, 3.24, 16.26], [-3.28, 3.26, 18.54], [-1.62, 4.86, 18.56], [-1.62, 8.1, 7.14], [-6.47, 3.24, 6.93], [-3.24, 6.48, 9.32], [-1.62, 8.1, 9.29], [-1.62, 8.1, 11.6], [0.0, 6.48, 11.6], [-3.24, 6.48, 13.89], [-1.62, 8.1, 13.89], [-1.62, 8.1, 16.19], [-3.24, 6.48, 16.23], [-3.25, 6.47, 18.55], [-1.64, 8.09, 18.38], [-4.86, 4.86, 7.14], [0.0, 3.24, 6.93], [-3.24, 9.71, 9.32], [-4.86, 4.86, 9.29], [-4.86, 4.86, 11.6], [-3.24, 3.24, 11.6], [0.0, 0.0, 13.89], [-4.86, 4.86, 13.89], [-4.86, 4.86, 16.16], [-6.48, 3.24, 16.27], [-0.0, 0.0, 18.56], [-4.84, 4.83, 18.37], [1.62, 4.86, 7.14], [0.0, 6.48, 6.93], [-0.0, 3.24, 9.32], [1.62, 4.86, 9.29], [1.62, 4.86, 11.6], [-3.24, 6.48, 11.6], [0.0, 3.24, 13.89], [1.62, 4.86, 13.89], [1.62, 4.86, 16.16], [-0.0, 3.24, 16.23], [0.02, 3.25, 18.55], [1.6, 4.89, 18.37], [-1.62, 1.62, 7.14], [-3.23, 3.24, 6.93], [-0.0, 6.48, 9.32], [-1.62, 1.62, 9.29], [-1.62, 1.62, 11.6], [0.0, 0.0, 11.6], [0.0, 6.48, 13.89], [-1.62, 1.62, 13.89], [-1.62, 1.62, 16.19], [0.0, 6.48, 16.26], [0.04, 6.46, 18.54], [-1.6, 1.62, 18.38], [1.62, 3.24, 33.37], [-5.32, 3.62, 32.49], [-2.77, 4.48, 32.48], [-0.81, 2.43, 31.37], [-4.45, 5.26, 30.56], [-3.64, 2.84, 30.56], [0.0, 0.0, 29.49], [-3.65, 6.88, 28.59], [0.41, 2.84, 28.58], [-4.05, 4.05, 27.59], [-2.84, 8.5, 26.61], [-0.41, 1.22, 26.61], [1.62, 3.24, 25.6], [-5.23, 3.56, 24.64], [-2.82, 4.4, 24.69], [-0.9, 2.48, 23.66], [-4.36, 5.26, 22.82], [-3.59, 2.87, 22.53], [-0.0, 0.0, 21.89], [-3.61, 6.95, 21.09], [0.37, 2.76, 21.09], [-3.24, 1.62, 33.37], [-0.46, 5.24, 32.49], [2.08, 6.1, 32.48], [-2.43, 7.29, 31.37], [0.41, 6.88, 30.56], [1.22, 4.46, 30.56], [-1.62, 4.86, 29.49], [-2.03, 2.02, 28.59], [-1.21, 7.7, 28.58], [0.81, 5.67, 27.59], [-1.22, 3.64, 26.61], [-2.03, 6.07, 26.61], [-3.24, 1.62, 25.66], [-0.42, 5.32, 24.69], [1.99, 6.16, 24.65], [-2.34, 7.24, 23.66], [0.35, 6.85, 22.52], [1.12, 4.45, 22.83], [-1.62, 4.86, 21.27], [-1.91, 1.73, 20.46], [-1.33, 7.99, 20.46]], "largest_force_eV_per_A": 0.035}, "run_times": ["structure search with the learned potential PET-MAD and D3 (102 atoms): 179 s on 16 vCPUs (AMD EPYC).", "r²SCAN+rVV10 relaxation of a slab in our DFT code, 7 runs (42 to 102 atoms): 37 to 222 s each on 16 vCPUs (AMD EPYC, Intel Xeon).", "r²SCAN+rVV10 single point of a slab in our DFT code, 7 runs (42 to 102 atoms): 56 to 286 s each on 16 vCPUs (AMD EPYC)."]}